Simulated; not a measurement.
{"property": "core-level binding energies and their shifts (XPS)", "surface": "dried amorphous SiO₂, with strained, exposed Si and 1.4 free OH per nm²", "species": "CF3COOH (trifluoroacetic acid), adsorbed whole. 1 of its O is bonded to 1 Si of the surface. It donates 1 hydrogen bond.", "structure_from": "r²SCAN+rVV10 in our DFT code relaxed it, after a search with a learned potential. It's the lowest structure found in which the adsorbate stays whole, but the search also met a lower product of a reaction.", "series": ["Core levels after adsorption of the carboxylic acids, RCOOH, on dried amorphous SiO₂, with strained, exposed Si and 1.4 free OH per nm², changing the group R", "Core levels after adsorption of CF3COOH on amorphous SiO₂, changing how the surface is ended"], "slab": "The slab was cut from a glass that the learned potential PET-MAD-S 1.6 quenched from the melt, and that r²SCAN+rVV10 relaxed to zero stress. Its lower part is held, and the cut bonds there are capped with H or OH. That potential chose which silanols to condense, and annealed the top, and r²SCAN+rVV10 then chose among several forms. Here its cell has 60 O, 29 Si, 9 H, 2 C and 3 F in all, on 1.45 nm², which makes 0.69 of the added species per nm². This is one patch of 1.5 nm² of one glass, whose sites differ from each other and from other patches'. It has strained small rings, and hollows about 5 Å deep. Its two silanols are a vicinal pair, with no hydrogen bond. One top Si is strongly flattened, and may be unusually reactive. The clean face is metastable, as a rearranged form of a slab of 95 atoms lies about 2.4 eV lower in r²SCAN+rVV10.", "definition": "A binding energy is the energy that takes one electron out of that atom's core shell, with the other electrons relaxed and the nuclei held, as in the main line of an X-ray photoelectron spectrum (XPS). It counts from the clean face's vacuum level, with the substrate's own lines held where they are on the clean face, as spectra are aligned in practice. A measured spectrum counts from the sample's Fermi level, and so lies several eV lower, so it's the distances between the lines here, the substrate's included, that compare with one. A shift is this line less the other, so that a positive one is a higher binding energy. Its initial-state part is the change in the depth of the shell's Kohn–Sham level without a hole, and its final-state part is the rest, which is negative where the hole is better screened. Satellites, multiplets and vibrations are left out.", "method": "Plane-wave PAW DFT in VASP 6.6.1, in r²SCAN, HSE06 and PBEsol, all on that one structure, with a cutoff of 450 eV, real-space projectors, Gaussian smearing of 0.05 eV, the Γ point, and the Coulomb kernel cut off across the vacuum. The PAW files are O, Si_GW, H, C and F. Each energy is the difference of two self-consistent total energies, with and without the hole (ΔSCF). The hole is spherical and has no spin, and the rest of the core is frozen. The runs have no spin. The electron leaves the slab. Our own classical correction turns the thin slab, with a hole in every cell, into a thick solid with one hole. It treats the hole as a charge in a layered dielectric (after Komsa and Pasquarello, Phys. Rev. Lett. 110, 095505, 2013), whose permittivity is the slab's own answer to a field in r²SCAN. With a hole the bands' fillings are held, with few or no empty bands, so VASP's warnings of too few bands and of their order are expected. The energy is minimised until a step gains under 3 meV, or for at most 16 steps (twice, if those still gain over 30), in PBEsol from the ground state's orbitals, and then in each other functional from the last one's. That aims at the state which grows out of the ground state, though where the hole pulls an empty level down, electrons can drift into it. Charges are Bader's, from critic2, and count the hole's own. They're only a rough guide to a shift, since a hole makes its atom's basin swell, and the border between two atoms of one element moves easily. So a species' gain of Bader electrons overstates what the hole draws from the slab, most of all where its atom is bonded to the surface. A bond here is a distance within about 0.4 Å of the sum of two covalent radii.", "scale": "The calculation gives only differences, so each functional is made to match one measured line of each element, which no shift depends on: O 1s at 539.9 eV in H2O gas (as given by Ozaki et al., 2016); F 1s at 694.31 eV in HF gas (as given by Beach, 1985); C 1s at 290.84 eV in CH4 gas (as given by Wang and Chong, 2025); Si 2p3/2 at 107.1 eV in SiH4 gas (our estimate from the 107.3 eV that Ozaki et al., 2016 give for Si 2p, which we take for the doublet's centre).", "known_errors": "Our lab check was on OH, water and small molecules on oxides, half of them on TiO₂. r²SCAN missed 14 measured shifts between two lines of one element in one sample by 0.30 eV on average, or 11% of their mean size (HSE06 by 0.31 eV and PBEsol by 0.29 eV), and by 1.1 at most, and had the right sign in 14 of the 14 of 0.2 eV or more. It missed 4 distances between lines of unlike elements by 0.34 eV on average, or 0.16% (HSE06 by 0.26 eV and PBEsol by 0.53 eV), and by 0.5 at most. That met our own marks. It had no case like this one, with such a species on this sort of substrate, so these values' errors may be larger. On the molecules by which we chose the PAW files, r²SCAN's shifts differed on average from those of all-electron PySCF, whose whole core relaxes, by 0.03 eV for O (2%; 8 molecules; 0.05 eV in the final-state part alone), 0.03 eV for F (3%; 8 molecules; 0.01 eV in the final-state part alone), 0.05 eV for C (1%; 10 molecules; 0.03 eV in the final-state part alone) and 0.18 eV for Si (7%; 6 molecules; 0.11 eV in the final-state part alone). In tests on a few insulators and semiconductors, a line moved by 0.03 eV on average and 0.16 at most with the holes twice as far apart, at the same coverage (21 holes, in PBEsol); by 0.03 eV on average and 0.10 at most with a thicker slab (9 holes, in PBEsol); by 0.01 eV on average and 0.08 at most with a finer k-mesh (15 holes, in PBEsol); by 0.03 eV on average and 0.13 at most with a cutoff of 600 eV and exact projectors (9 holes, in r²SCAN). Between our thin slabs of one compound, the distance of the substrate's own lines from each other varies by up to about 0.4 eV (0.7 in SrTiO₃). No shift of a surface species from a free molecule was checked against measurements, and such a one also has the error of the face's vacuum level. The lines are for this coverage, and include the field of the species in the other cells. In three PBEsol tests outside metals, a quarter of the coverage moved a line by 0.14 to 0.37 eV, or 14 to 27% of the species' change to the vacuum level. A line also depends on its structure: bonds 0.02 Å shorter moved one molecule's Hf 4f by 0.22 eV.", "substrate": {"about": "Its own lines are of a hole on one atom near the clean slab's middle, which is only 5 Å under its outermost atoms, moved by their initial-state shifts to the mean of that element's atoms there.", "binding_energy_eV": {"Si 2p3/2": {"r²SCAN": 108.81, "HSE06": 108.85, "PBEsol": 108.57}, "O 1s": {"r²SCAN": 538.17, "HSE06": 538.16, "PBEsol": 538.18}}, "standard_deviation_of_those_atoms'_levels_in_r²SCAN_eV": {"Si": 0.18, "O": 0.16}, "electronic_permittivity_in_the_slab's_middle_in_r²SCAN": 2.3, "change_of_the_vacuum_level_from_the_clean_face's_in_r²SCAN_eV": -0.72}, "lines": [{"line": "O 1s", "atom": "O1", "which_is": "O in CF3COOH, bonded to C, and to Si of the surface", "atoms_like_it_with_itself": 1, "bond_lengths_ang": {"C": [1.24], "surface Si": [1.88]}, "height_over_the_clean_face's_outermost_heavy_atom_ang": 0.1, "binding_energy_eV": {"r²SCAN": 540.49, "HSE06": 540.51, "PBEsol": 540.43}, "shifts": [{"from": "the substrate's own line", "eV": {"r²SCAN": 2.32, "HSE06": 2.35, "PBEsol": 2.25}, "initial-state_part_in_r²SCAN_eV": 2.34, "final-state_part_in_r²SCAN_eV": -0.02}, {"from": "free CF3COOH's O bonded to C", "eV": {"r²SCAN": 1.02, "HSE06": 1.01, "PBEsol": 0.95}, "initial-state_part_in_r²SCAN_eV": 2.21, "final-state_part_in_r²SCAN_eV": -1.19}], "in_r²SCAN": {"bader_charge_without_and_with_the_hole_e": [-1.26, -0.73], "species'_gain_of_bader_electrons_with_the_hole": 0.15, "correction_for_the_hole's_images_already_included_eV": 2.34}}, {"line": "F 1s", "atom": "F2", "which_is": "F in CF3COOH, bonded to C", "atoms_like_it_with_itself": 3, "bond_lengths_ang": {"C": [1.33]}, "height_over_the_clean_face's_outermost_heavy_atom_ang": 2.7, "binding_energy_eV": {"r²SCAN": 695.32, "HSE06": 695.42, "PBEsol": 695.2}, "shifts": [{"from": "free CF3COOH's F bonded to C", "eV": {"r²SCAN": 0.75, "HSE06": 0.8, "PBEsol": 0.67}, "initial-state_part_in_r²SCAN_eV": 1.38, "final-state_part_in_r²SCAN_eV": -0.63}], "in_r²SCAN": {"bader_charge_without_and_with_the_hole_e": [-0.65, 0.08], "species'_gain_of_bader_electrons_with_the_hole": 0.1, "range_of_the_like_atoms'_initial-state_shifts_from_this_one_eV": [-0.01, 0.12], "correction_for_the_hole's_images_already_included_eV": 2.58}}, {"line": "C 1s", "atom": "C3", "which_is": "C in CF3COOH, bonded to 2 O and C", "atoms_like_it_with_itself": 1, "bond_lengths_ang": {"O": [1.24, 1.27], "C": [1.54]}, "height_over_the_clean_face's_outermost_heavy_atom_ang": 0.4, "binding_energy_eV": {"r²SCAN": null, "HSE06": null, "PBEsol": null}}, {"line": "O 1s", "atom": "O4", "which_is": "O in CF3COOH, bonded to H and C", "atoms_like_it_with_itself": 1, "bond_lengths_ang": {"H": [1.02], "C": [1.27]}, "hydrogen_bonds": ["donated to O, 1.57 Å from the H"], "height_over_the_clean_face's_outermost_heavy_atom_ang": -0.3, "doubt": "Its energy was slow to settle, probably as electrons drifted into a level that the hole pulls down. So every functional's value may include some or all of that transfer, and a measured line may be split, or lie higher. ", "binding_energy_eV": {"r²SCAN": 541.11, "HSE06": 541.17, "PBEsol": 540.97}, "shifts": [{"from": "the substrate's own line", "eV": {"r²SCAN": 2.94, "HSE06": 3.01, "PBEsol": 2.8}, "initial-state_part_in_r²SCAN_eV": 2.84, "final-state_part_in_r²SCAN_eV": 0.1}, {"from": "free CF3COOH's O bonded to H and C", "eV": {"r²SCAN": -0.25, "HSE06": -0.21, "PBEsol": -0.35}, "initial-state_part_in_r²SCAN_eV": 1.15, "final-state_part_in_r²SCAN_eV": -1.4}], "in_r²SCAN": {"bader_charge_without_and_with_the_hole_e": [-1.22, -0.73], "species'_gain_of_bader_electrons_with_the_hole": 0.19, "correction_for_the_hole's_images_already_included_eV": 2.32}}, {"line": "C 1s", "atom": "C5", "which_is": "C in CF3COOH, bonded to 3 F and C", "atoms_like_it_with_itself": 1, "bond_lengths_ang": {"F": [1.33, 1.33, 1.34], "C": [1.54]}, "height_over_the_clean_face's_outermost_heavy_atom_ang": 1.8, "doubt": "Its energy was slow to settle, probably as electrons drifted into a level that the hole pulls down. So every functional's value may include some or all of that transfer, and a measured line may be split, or lie higher. ", "binding_energy_eV": {"r²SCAN": 299.82, "HSE06": 300.15, "PBEsol": 299.52}, "shifts": [{"from": "free CF3COOH's C bonded to 3 F and C", "eV": {"r²SCAN": 0.69, "HSE06": 0.77, "PBEsol": 0.6}, "initial-state_part_in_r²SCAN_eV": 1.47, "final-state_part_in_r²SCAN_eV": -0.78}], "in_r²SCAN": {"bader_charge_without_and_with_the_hole_e": [1.94, 0.95], "species'_gain_of_bader_electrons_with_the_hole": 0.13, "correction_for_the_hole's_images_already_included_eV": 2.5}}, {"line": "Si 2p3/2", "atom": "Si6", "which_is": "surface Si bonded to 4 O, and to O of the species", "atoms_like_it_with_itself": 1, "bond_lengths_ang": {"O": [1.67, 1.71, 1.73, 1.74], "species O": [1.88]}, "height_over_the_clean_face's_outermost_heavy_atom_ang": -1.5, "binding_energy_eV": {"r²SCAN": 109.49, "HSE06": 109.58, "PBEsol": 109.2}, "shifts": [{"from": "the substrate's own line", "eV": {"r²SCAN": 0.68, "HSE06": 0.73, "PBEsol": 0.63}, "initial-state_part_in_r²SCAN_eV": 0.87, "final-state_part_in_r²SCAN_eV": -0.19}], "in_r²SCAN": {"bader_charge_without_and_with_the_hole_e": [3.23, 3.35], "correction_for_the_hole's_images_already_included_eV": 2.18}}], "agreement_of_the_functionals": {"shifts_whose_sign_they_agree_on": 7, "shifts_whose_sign_they_disagree_on": 0, "their_mean_span": "0.13 eV, or 11% of the shifts' mean size"}, "clean_face's_top_atoms'_binding_energies_in_r²SCAN_eV": ["O bonded to H and Si, 0.3 Å deep: 538.64", "Si bonded to 4 O, 1.1 Å deep: 109.34", "O bonded to 2 Si, 1.6 Å deep: 537.91"], "structure": {"about": "In Å, with z along the outward normal. The atoms with lines are numbered, and the rest of the species and the slab's nearest atoms follow.", "cell_ang": [[12.048, 0.0, 0.0], [-0.184, 12.041, 0.0], [0.0, 0.0, 23.0]], "atoms": ["O1 0.00 0.00 0.00", "F2 0.39 0.84 2.68", "C3 0.60 1.03 0.34", "O4 0.69 2.09 -0.36", "C5 1.30 0.97 1.71", "Si6 -0.99 -0.18 -1.58", "F 2.14 -0.06 1.76", "F 2.00 2.10 1.93", "H 1.16 2.92 -0.01", "O 1.62 4.43 -0.05", "O -0.02 0.74 -2.59", "O -1.76 1.27 -1.09", "O -0.05 -1.58 -1.95", "O -2.50 -1.04 -1.41", "H 2.46 4.66 0.34", "O -2.36 0.27 -3.99", "Si 0.94 5.62 -1.03", "Si -3.11 2.05 -1.39", "Si 0.04 1.52 -3.97", "O -0.64 5.34 -0.85", "Si 1.10 -2.07 -3.00", "Si -4.11 -0.68 -1.63", "O -2.17 -2.36 -3.87", "O -4.28 0.88 -1.09", "O 1.33 5.35 -2.59", "Si -3.12 -1.13 -4.27"]}, "run_times": ["the ground state of a slab in VASP, in PBEsol and then r²SCAN and then HSE06, with its answer to a field (103 atoms): 934 s on 16 vCPUs (Intel Xeon).", "a core hole of a slab in VASP, in PBEsol and then r²SCAN and then HSE06, 6 runs (103 atoms): 599 to 854 s each on 16 vCPUs (AMD EPYC)."]}